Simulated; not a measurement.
{"formula": "Ba2LaHfO6", "space_group": "C2/m", "property": "magnetic ordering temperature, exchange couplings and magnons", "method": {"name": "r²SCAN linear response, with a classical Monte Carlo", "program": "The DFT code and UppASD 6.0.2"}, "notes": ["These values belong to the calculated collinear order, which may well not be the real one, and another order would have others.", "The spins are turned slightly, with all the electrons free to relax, and the energy is mapped on E = −Σ J e·e over pairs of unit vectors, so a positive J favours parallel spins.", "The Curie–Weiss temperature is much rougher than an ordering temperature, and can have the wrong sign where couplings compete.", "A coupling's neighbours are the number of such pairs that an atom of its first site has, on average.", "An element's sites are numbered as they come in the structure.", "The values leave out spin–orbit coupling.", "The remaining notes are on the crystal's structure and ground state.", "r²SCAN can give a metal moments that are too large, or that the real one lacks, and can choose the wrong order."], "caution": "Some of these results are doubtful; see the notes after them.", "values": {"curie_temperature_K": 115, "mean_field_temperature_K": 154, "curie_weiss_temperature_K": 154, "model_keeps_the_order": true, "magnon_bandwidth_meV": 693, "spin_wave_stiffness_meV_Å2": 1620, "exchange_stiffness_pJ_per_m": 3.9, "mean_spins_with_what_they_induce_μB": {"O1": 0.19, "O2": 0.16}, "chief_couplings": [{"pair": "O2–O2", "distance_Å": 2.91, "neighbours": 1, "J_meV": 1.4}, {"pair": "O2–O2", "distance_Å": 2.98, "neighbours": 1, "J_meV": 0.43}, {"pair": "O2–O2", "distance_Å": 3.23, "neighbours": 1, "J_meV": 0.43}, {"pair": "O2–O2", "distance_Å": 4.17, "neighbours": 1, "J_meV": 8.9}, {"pair": "O2–O2", "distance_Å": 4.72, "neighbours": 1, "J_meV": 9.2}, {"pair": "O2–O2", "distance_Å": 4.72, "neighbours": 2, "J_meV": 0.0}, {"pair": "O1–O2", "distance_Å": 2.93, "neighbours": 2, "J_meV": 4.8}, {"pair": "O1–O2", "distance_Å": 2.97, "neighbours": 2, "J_meV": 3.2}, {"pair": "O1–O2", "distance_Å": 3.31, "neighbours": 2, "J_meV": 1.5}, {"pair": "O1–O1", "distance_Å": 4.18, "neighbours": 1, "J_meV": 7.0}, {"pair": "O1–O1", "distance_Å": 4.77, "neighbours": 1, "J_meV": 8.1}]}, "structure": {"cell": {"a": 10.648, "b": 6.147, "c": 6.223, "beta": 124.98}, "sites": [["Ba", "4i", 0.2476, 0, 0.7383], ["La", "2a", 0, 0, 0], ["Hf", "2d", 0, 0.5, 0.5], ["O", "4i", 0.2681, 0, 0.1888], ["O", "8j", 0.0453, 0.2629, 0.3139]], "relaxed_in": "r²SCAN", "starting_structure": "a calculated one from the Alexandria database"}, "ground_state": {"method": "r²SCAN", "program": "dft", "energy_above_hull_meV_per_atom": 127, "magnetic_order": "ferromagnetic", "kind_of_order_is_decided_in_this_method": false}, "notes_on_the_results": {"notes": ["No d or f shell in it has a moment of over 0.25 μB, so the model takes the atoms with the largest moments for its spins. Such moments needn't act as rigid spins, so its temperatures may be far off.", "An oxide or a halide without a gap is often a false metal, whose couplings can be far from the real crystal's.", "In this calculation it is a metal.", "All of one atom's couplings add up to: O1 +43.2, O2 +37.7 meV. The model fades them out between 12 and 24 Å, and each sum is of the faded ones, though the chief couplings are given whole. Couplings that aren't listed change these sums markedly.", "In the model this order is stable against every small turn, so no spiral, canting or other order lies lower.", "Moments this small change their size as they turn, which the model leaves out, so the temperatures may be wrong by a factor of two or more.", "The magnons are from linear spin-wave theory without anisotropy. Their stiffness is the geometric mean of three principal values that run from 1400 to 1800 meV Å². The higher magnons would be broadened by the electrons' spin flips. The model holds these small moments at a fixed size, so its magnons may be far off.", "The response is on a k-mesh of 512 points, with a smearing of 0.1 eV.", "A metal's distant couplings converge slowly. In our test on 142 metals of up to 16 atoms, by the force theorem, a k-mesh 1.5 times as fine, with the couplings faded out by 36 Å, changed the mean-field temperature by a median 1%. It changed those stiffnesses and magnon speeds that we would give as values by a median 3%, and one in ten by over 14%, and it reversed the order's stability against small turns in 9 of the metals.", "The remaining notes are on the crystal's structure and ground state.", "The magnetic order is undecided, since the lowest states are too close to rank with confidence.", "The crystal's carriers and moments are those of holes in its anions' p bands. A functional without exact exchange spreads such holes too far, and so can a hybrid on the same symmetric structure. A real crystal would probably trap them, on single anions or in bonds between two, and not be a magnetic metal."]}, "run_times": {"this_property": ["r²SCAN single point (10 atoms, 108 k-points, spin-polarised, light settings): 16 s on 4 vCPUs (AMD EPYC).", "r²SCAN single point with exchange couplings (10 atoms, 8×8×8 k-mesh, spin-polarised): 18 min on 8 vCPUs (Intel Xeon).", "UppASD, classical Heisenberg Monte Carlo temperature scan with the model's ground state and spin waves (6 spins and 6,274 couplings per cell, supercells of some thousands of spins): 5.0 min on 4 vCPUs (AMD EPYC).", "Together these used 2.8 vCPU-hours."]}}